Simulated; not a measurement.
{"material": "amorphous Sn₇₈Zn₂₂ oxide", "family": "amorphous oxide semiconductors", "design": {"base": "Sn", "second": "Zn", "second_percent": 22, "third": null, "third_percent": 0, "fourth": null, "fourth_percent": 0}, "nominal_atomic_percent": {"O": 64.03, "Sn": 28.06, "Zn": 7.91}, "method": "One cell of this glass, which learned potentials quenched from the melt and DFT then relaxed. One cell's values scatter about the glass's. Springs kept the hot anions from pairing. So fast a quench leaves more disorder than a real glass has, and the composition may really crystallise or unmix. VASP then calculated the cells in r²SCAN+rVV10 at one k-point, without spin. A cell counts as relaxed if no force is over 0.15 eV/Å. A learned potential proposes how the ions follow a strain or a field, and directions in which it slides are pinned. That can leave one cell's modulus a fifth too high. The moduli are Voigt's averages, an upper bound. Neighbours are counted within 1.32 times the cation's usual distance to its three nearest anions, and their means are over the cations. The mean bond length averages each kind of bond's median. The formation energy is from the elements' crystals and molecules, whose runs had their own cutoff and k-meshes, with no correction. The electrons' responses are plain r²SCAN's. The spectrum is of independent electrons on a finer mesh, with the empty bands raised by HSE06's shift. Tauc's line is fitted where α is 30,000 to 200,000 per cm, and no gap is given where it ends well below the cells' lowest transitions. The index is at 633 nm, from ε∞ in a finite field, with that spectrum's dispersion.", "check_against_measurements": {"summary": "Against measurements on dense films and bulk glasses of oxides and oxynitrides, this method's mean error, and its root-mean-square error in a change, were: density 1% low and 5% (45 cases); Young's modulus 18% low and 21% (29 cases); index 1% high and 3% (34 cases); dielectric constant κ 3% low and 37% (76 cases); Tauc gap 13% low and 23% (31 cases, and 1 with no value). Over amorphous materials of all sorts, they were 1% high and 2% for 50 bond lengths, and 1% high and 13% for 53 coordination numbers. No formation energy or thermal conductivity was compared.", "properties": {"density": {"bar": "met", "least_change_taken_as_resolved": "12%"}, "Young's modulus": {"bar": "missed, with an error in a change of 21% (23% among films), against a bar of 11% and 64% for predicting no change", "least_change_taken_as_resolved": "26%"}, "refractive index": {"bar": "missed, with an error in a change of 4.1% among films, against a bar of 3.5% and 19% for predicting no change", "least_change_taken_as_resolved": "7%"}, "dielectric constant κ": {"bar": "missed, with an error in a change of 37% (45% among films), against a bar of 15% and 90% for predicting no change", "least_change_taken_as_resolved": "57%"}, "mean bond length": {"bar": "missed, with an error in a change of 2.7% among films, against a bar of 2% and 22% for predicting no change", "least_change_taken_as_resolved": "4%"}, "mean coordination number": {"bar": "missed, with an error in a change of 13% (15% among films), against a bar of 10% and 69% for predicting no change", "least_change_taken_as_resolved": "17%"}}}, "atoms_in_the_cell": {"O": 64, "Sn": 28, "Zn": 8}, "density_g_per_cm3": 6.433, "youngs_modulus_gpa": 121.306, "mean_coordination": 5.611, "mean_bond_length_angstrom": 2.068, "formation_energy_ev_per_atom": -1.699, "bulk_modulus_gpa": 125.133, "shear_modulus_gpa": 45.317, "failures": [], "structure_from_the_learned_potential": {"cubic_cell_side_angstrom": 10.811, "positions_angstrom": {"O": [[1.731, 3.626, 6.506], [8.146, 5.767, 8.35], [8.559, 10.186, 4.356], [10.122, 4.653, 1.554], [10.334, 5.752, 9.97], [9.361, 3.821, 6.81], [4.21, 7.623, 3.636], [1.674, 7.397, 4.961], [1.458, 0.172, 0.036], [7.535, 5.433, 1.456], [6.23, 7.57, 6.652], [6.503, 8.953, 8.878], [3.705, 7.821, 9.435], [1.224, 8.186, 0.215], [7.673, 3.603, 9.926], [10.617, 1.025, 8.177], [6.527, 4.713, 6.371], [1.457, 9.283, 8.351], [8.374, 2.691, 2.222], [7.516, 7.45, 3.443], [4.724, 6.177, 1.187], [2.065, 5.491, 9.643], [5.471, 2.889, 7.998], [8.145, 7.675, 10.206], [3.964, 3.892, 10.211], [4.1, 10.259, 8.55], [3.755, 5.059, 7.525], [6.951, 0.392, 1.277], [5.748, 6.032, 9.458], [7.236, 0.734, 9.557], [5.631, 5.239, 3.835], [0.562, 6.035, 6.828], [8.523, 9.676, 7.332], [6.287, 8.845, 1.078], [8.192, 4.841, 4.121], [1.579, 9.36, 3.205], [3.52, 7.888, 6.531], [3.633, 1.078, 2.288], [0.068, 9.519, 5.843], [5.742, 10.312, 3.414], [9.768, 1.984, 0.203], [3.411, 3.766, 2.658], [10.007, 7.255, 1.373], [8.623, 7.054, 6.002], [3.946, 2.452, 5.24], [10.388, 7.06, 3.767], [0.431, 3.466, 8.74], [1.466, 2.932, 0.726], [4.66, 1.129, 10.631], [6.003, 0.48, 6.609], [3.552, 10.579, 5.165], [0.506, 3.55, 3.678], [2.533, 1.859, 8.918], [8.912, 9.582, 1.476], [9.256, 1.467, 5.696], [6.563, 2.441, 4.451], [0.164, 0.843, 2.69], [9.735, 9.75, 9.849], [10.026, 7.788, 8.102], [5.859, 2.968, 1.358], [1.064, 1.419, 5.347], [2.0, 6.105, 1.971], [3.432, 9.463, 0.968], [3.128, 5.04, 4.806]], "Sn": [[10.484, 2.718, 2.042], [3.899, 5.968, 10.225], [2.216, 3.113, 4.503], [3.781, 2.675, 0.98], [3.798, 5.787, 2.954], [3.054, 8.811, 4.656], [0.695, 1.747, 9.914], [7.53, 9.421, 2.832], [2.519, 3.767, 8.544], [6.787, 3.817, 2.892], [4.999, 10.559, 1.401], [5.14, 0.912, 4.809], [10.541, 7.497, 5.721], [2.477, 6.116, 6.36], [5.371, 0.996, 8.658], [0.012, 2.497, 6.793], [7.934, 7.757, 7.921], [4.836, 8.478, 7.901], [2.52, 9.477, 9.98], [9.032, 6.073, 2.68], [10.223, 7.75, 10.213], [7.62, 2.053, 0.381], [6.605, 4.516, 8.466], [0.927, 7.738, 2.248], [7.782, 9.72, 10.575], [10.418, 0.238, 4.507], [6.927, 6.343, 5.1], [10.44, 9.864, 7.919]], "Zn": [[8.808, 4.92, 10.758], [6.509, 6.899, 0.534], [1.904, 0.055, 1.93], [8.056, 3.229, 5.558], [0.985, 5.027, 0.451], [7.838, 0.112, 6.124], [10.073, 5.164, 8.09], [4.794, 3.951, 6.037]]}}, "structure_relaxed_by_dft": {"cubic_cell_side_angstrom": 10.793, "positions_angstrom": {"O": [[1.736, 3.606, 6.494], [8.14, 5.763, 8.333], [8.569, 10.157, 4.336], [10.112, 4.658, 1.563], [10.325, 5.744, 9.96], [9.341, 3.799, 6.808], [4.185, 7.627, 3.623], [1.667, 7.385, 4.97], [1.461, 0.176, 0.041], [7.515, 5.424, 1.451], [6.213, 7.566, 6.627], [6.493, 8.948, 8.863], [3.709, 7.814, 9.437], [1.228, 8.172, 0.215], [7.656, 3.59, 9.905], [10.604, 1.02, 8.151], [6.517, 4.712, 6.356], [1.465, 9.269, 8.339], [8.363, 2.694, 2.226], [7.507, 7.45, 3.429], [4.704, 6.168, 1.182], [2.063, 5.486, 9.603], [5.455, 2.886, 7.989], [8.137, 7.658, 10.176], [3.952, 3.877, 10.192], [4.084, 10.24, 8.529], [3.758, 5.046, 7.515], [6.918, 0.416, 1.329], [5.735, 6.025, 9.427], [7.209, 0.732, 9.56], [5.616, 5.246, 3.816], [0.558, 5.991, 6.811], [8.506, 9.663, 7.32], [6.27, 8.839, 1.052], [8.175, 4.837, 4.117], [1.531, 9.364, 3.229], [3.524, 7.857, 6.527], [3.64, 1.078, 2.319], [0.072, 9.494, 5.833], [5.725, 10.258, 3.437], [9.744, 1.975, 0.202], [3.39, 3.763, 2.649], [9.967, 7.275, 1.374], [8.601, 7.04, 5.982], [3.947, 2.446, 5.221], [10.377, 7.032, 3.769], [0.438, 3.45, 8.734], [1.463, 2.927, 0.725], [4.637, 1.11, 10.624], [5.998, 0.482, 6.6], [3.542, 10.565, 5.182], [0.486, 3.537, 3.7], [2.543, 1.836, 8.894], [8.898, 9.607, 1.449], [9.261, 1.462, 5.655], [6.556, 2.426, 4.431], [0.168, 0.857, 2.673], [9.729, 9.739, 9.824], [10.025, 7.77, 8.07], [5.844, 2.976, 1.346], [1.091, 1.392, 5.335], [1.987, 6.101, 1.973], [3.413, 9.443, 0.998], [3.118, 5.034, 4.795]], "Sn": [[10.465, 2.726, 2.04], [3.892, 5.951, 10.201], [2.218, 3.107, 4.489], [3.774, 2.668, 0.985], [3.784, 5.786, 2.949], [3.037, 8.802, 4.669], [0.686, 1.735, 9.895], [7.525, 9.419, 2.814], [2.52, 3.748, 8.529], [6.77, 3.819, 2.886], [4.985, 10.534, 1.42], [5.134, 0.904, 4.799], [10.52, 7.47, 5.725], [2.473, 6.094, 6.355], [5.343, 0.997, 8.648], [0.017, 2.483, 6.766], [7.922, 7.746, 7.894], [4.829, 8.461, 7.896], [2.526, 9.466, 9.97], [9.014, 6.067, 2.673], [10.212, 7.739, 10.19], [7.609, 2.047, 0.393], [6.605, 4.51, 8.441], [0.917, 7.736, 2.244], [7.77, 9.7, 10.534], [10.433, 0.217, 4.485], [6.905, 6.339, 5.083], [10.432, 9.846, 7.895]], "Zn": [[8.785, 4.921, 10.728], [6.494, 6.89, 0.531], [1.904, 0.062, 1.939], [8.054, 3.219, 5.534], [0.99, 5.022, 0.442], [7.836, 0.12, 6.098], [10.061, 5.144, 8.086], [4.79, 3.929, 6.046]]}}, "run_times": ["melt and quench on the learned potential PET-MAD-S 1.6 (with VASP's single points, to correct its pressure), 3 runs (100 atoms): 3,856 to 4,273 s each on 16 vCPUs (AMD EPYC).", "r²SCAN+rVV10 relaxation in VASP, 6 runs (100 atoms): 512 to 1,355 s each on 16 vCPUs (AMD EPYC, Intel Xeon).", "r²SCAN response to a field in VASP, 4 runs (100 atoms): 1,946 to 3,495 s each on 16 vCPUs (AMD EPYC, Intel Xeon).", "r²SCAN+rVV10 force constants in VASP, 4 runs (100 atoms): 1,531 to 1,883 s each on 16 vCPUs (AMD EPYC, Intel Xeon).", "r²SCAN+rVV10 elastic constants in VASP, 6 runs (100 atoms): 2,064 to 4,197 s each on 16 vCPUs (AMD EPYC, Intel Xeon).", "HSE06 levels in VASP, 4 runs (100 atoms): 194 to 357 s each on 16 vCPUs (AMD EPYC, Intel Xeon).", "r²SCAN optical spectrum in VASP, 4 runs (100 atoms): 1,390 to 2,621 s each on 16 vCPUs (AMD EPYC, Intel Xeon).", "melt and quench on the learned potential PET-MAD-S 1.6, 3 runs (100 atoms): 2,431 to 4,134 s each on 16 vCPUs (Intel Xeon)."]}